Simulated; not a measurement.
{"property": "XPS core-level shifts at a defect", "host": "zinc-blende InP", "formula": "InP", "space_group": "F-43m", "defect": "Cd on a site of In next to P on a site of In", "symbol": "Cd_In–P_In(+1)", "charge": 1, "series": ["Core-level shifts of Cd in zinc-blende InP", "Core-level shifts of the host's atoms around a guest on a site of In next to P on a site of In in zinc-blende InP"], "method": "Every value is calculated by DFT, and not measured, in the plane-wave PAW program VASP 6.6.1. The cell has 216 sites, on a lattice from r²SCAN in our DFT code, with one mean-value k-point, a cutoff of 320 eV and the PAW files Cd, In and P_GW. The In that gets a hole has In_d instead, whose d shell is in the valence, both with the hole and without, but not in the relaxation or the table of atoms. The start is the lowest state of this charge in an earlier search of many sites, shapes and spins, in r²SCAN and HSE06. Its relaxation is in the meta-GGA r²SCAN, as a closed shell. That state's bonds, charges and core levels are used to choose at most three atoms, within 5.5 Å of the defect. On that structure, r²SCAN, the screened hybrid HSE06 and the GGA PBEsol give each one's binding energy as the difference of two total energies (ΔSCF), without and with a whole core hole. Its electron leaves the cell, the valence electrons relax, and the atoms and the other core electrons are held. The hole has no spin, and there is no spin–orbit coupling. Such an energy holds a constant of the PAW file, so only its shift is given, from a reference in the same supercell. Our own code aligns each cell with the perfect one by its far atoms' core levels, and takes out the potential of a charged defect's images, as Kumagai and Oba's point charges (Phys. Rev. B 89, 195205) in the crystal's calculated static permittivity. Bader charges are from critic2, with the smooth valence density summed in the whole density's basins, so they can differ from all-electron ones. The warm-ups start from neutral atoms' density, which in a charged cell draws a harmless warning from VASP's mixer (BRMIX).", "definitions": "A positive shift is to a higher binding energy. It's that between two peaks of one sample, with one Fermi level, in the limit of few defects. A defect that moves the Fermi level also moves all the peaks together, which isn't counted. A charged defect's own potential is counted, with no screening by free carriers or by a nearby defect of the other sign. The initial-state part is from the Kohn–Sham core level in the ground state, and the screening part is the rest, which is negative where the electrons screen the hole better than at the reference. The final state is the one that an SCF with a closed shell reached, and there are no satellites, widths or intensities. Few atoms lie beside a dilute defect, so a shift doesn't show that its peak could be seen. A small v is a vacancy.", "lab_check": "This method missed its lab check, whose mark was a mean miss of 25%. On 36 shifts of a host's atom with one or two known bonds changed, r²SCAN's mean miss was 0.63 eV, or 56% of the measured shifts' mean size (59% in HSE06 and 52% in PBEsol). Of the 34 that were measured at 0.3 eV or more, it gave 33 the right sign and 1 almost no shift, but it gave the smaller shift of Si–H in silicon the wrong sign. All are lines of O, C, Si, Ge or As, so no metal's line was checked, and none was measured at a lone defect in a bulk crystal. They are of the same bond at a surface, at an interface or in a film, where its strain, screening and charge differ. Our shift was too large in 13 of the 14 where our defect was charged (mostly O–H), and too small in 15 of the 22 where it was neutral. On 6 shifts between two forms of a guest, mostly in heavily doped or implanted samples, r²SCAN's mean miss was 2.55 eV (89%), with every sign right. Most of that miss is from two shifts in SiO₂ between forms of opposite charge, which it made about 2.5 times too large.", "known_error": "In our tests in r²SCAN, a cell about twice as large moved 35 shifts at 16 charged defects by a mean 0.02 eV (1.5% of their mean size) and at most 0.08, and 12 shifts at 6 neutral ones by a mean 0.04 eV (6%) and at most 0.15, at a deep defect in silicon. A cutoff of 600 eV with harder PAW files for the light elements moved 20 shifts by a mean 0.01 eV (0.7%). Like atoms' core levels in the perfect cells differ by up to 0.04 eV, and mostly by under 0.01, so a shift of under 0.1 eV means little. Searching 61 defects again, with three times the random moves, found a lower state at 7 of their 183 stable charges (4%).", "notes": ["With one k-point, atoms that should be alike beside a deep defect in silicon can differ in their places and shifts, and the most shifted of them is the one given. This host's narrow gap probably gives it the same error.", "In our tests on a few gas molecules, the frozen core of this PAW file for P made P 2p shifts about 8% larger than all-electron ΔSCF's in PySCF."], "lines": [{"line": "Cd 3d", "atom": "Cd1", "which": "the defect's own Cd", "neighbours_in_r²SCAN": "4 P at 2.52 to 2.67 Å", "Bader_charge_in_r²SCAN_e": 0.61, "against": "the line of Cd_In(-1) in the same crystal", "shift_eV": {"r²SCAN": 0.61, "HSE06": 0.62, "PBEsol": 0.57}, "agreement_between_methods": "The three methods agree on the sign. They span 0.05 eV, or 8% of their mean size.", "parts_in_r²SCAN_eV": {"initial_state": 0.59, "screening": 0.02}, "alignment_and_images_included_in_r²SCAN_eV": 0.33, "reference_sites_in_r²SCAN": [{"neighbours": "4 P at 2.55 Å", "Bader_charge_e": 0.6}]}, {"line": "P 2p", "atom": "P2", "which": "part of the defect itself, on no site of P's own or sharing one", "neighbours_in_r²SCAN": "4 P at 2.21 to 2.25 Å", "Bader_charge_in_r²SCAN_e": 0.07, "against": "the line of P in the perfect crystal", "shift_eV": {"r²SCAN": 3.5, "HSE06": 3.55, "PBEsol": 3.12}, "agreement_between_methods": "The three methods agree on the sign. They span 0.43 eV, or 13% of their mean size.", "parts_in_r²SCAN_eV": {"initial_state": 3.34, "screening": 0.16}, "alignment_and_images_included_in_r²SCAN_eV": 0.14, "reference_sites_in_r²SCAN": [{"neighbours": "4 In at 2.56 Å", "Bader_charge_e": -0.82}]}, {"line": "In 3d", "atom": "In17", "which": "of the In at and around the defect, the one with the largest initial-state shift, which is on or near a site of its own, 4.1 Å from the nearest part of the defect", "neighbours_in_r²SCAN": "4 P at 2.54 to 2.66 Å", "Bader_charge_in_r²SCAN_e": 0.82, "against": "the line of In in the perfect crystal", "shift_eV": {"r²SCAN": 0.39, "HSE06": 0.41, "PBEsol": 0.35}, "agreement_between_methods": "The three methods agree on the sign. They span 0.06 eV, or 16% of their mean size.", "parts_in_r²SCAN_eV": {"initial_state": 0.4, "screening": -0.01}, "alignment_and_images_included_in_r²SCAN_eV": 0.13, "reference_sites_in_r²SCAN": [{"neighbours": "4 P at 2.56 Å", "Bader_charge_e": 0.82}]}], "structure_in_r²SCAN": {"shape": "One Cd lies on a 4-fold site of In, with 4 P at 2.52 to 2.67 Å. One P lies on a 4-fold site of In, with 4 P at 2.21 to 2.25 Å. Those two atoms are 4.15 Å apart.", "largest_force_eV_per_Å": 0.03, "triplet_above_the_closed_shell_at_this_structure_and_k_point_eV": 1.35, "nearest_and_most_shifted_atoms": {"columns": "atom, x, y and z (Å from the defect's middle), Bader charge (e), and initial-state shift (eV; Cd 3d, In 3d and P 2p) from its own site in the perfect crystal, or for one of the defect's own atoms from its reference. The initial-state shifts of In are rough here, with the d shell frozen, which has moved them by up to 0.6 eV, or more than their size", "rows": ["Cd1 -1.467 0.039 1.469 +0.61 +0.59", "P2 1.467 -0.039 -1.468 +0.07 +3.34", "P3 0.174 -1.279 -0.175 -0.52 +0.87", "P4 2.780 -1.309 -2.780 -0.56 +1.12", "P5 0.166 1.280 -2.751 -0.55 +1.10", "P6 2.751 1.279 -0.167 -0.55 +1.11", "P7 -0.025 1.448 2.988 -0.81 -0.11", "P8 -2.987 1.446 0.025 -0.81 -0.11", "P9 -2.919 -1.471 2.918 -0.81 -0.12", "In10 1.379 2.897 1.492 +0.82 +0.35", "In11 -1.495 2.897 -1.381 +0.82 +0.34", "In12 -1.438 -2.906 -1.508 +0.82 +0.41", "In13 1.506 -2.907 1.438 +0.82 +0.40", "In14 1.404 -2.935 -4.385 +0.82 +0.46", "In15 4.384 -2.936 -1.405 +0.82 +0.46", "In16 -1.464 -0.070 -4.376 +0.82 +0.44", "In17 4.376 2.901 -1.515 +0.82 +0.46", "In18 1.512 2.901 -4.377 +0.82 +0.46"]}, "references": {"Cd_In(-1)": "One Cd lies on a 4-fold site of In, with 4 P at 2.55 Å."}, "primitive_cell_Å": ["2.9534 -2.9534 0.0000", "-2.9534 0.0000 -2.9533", "2.9534 2.9534 0.0000"], "supercell_matrix": [[-3, -6, -3], [-3, 0, 3], [-3, 0, -3]], "nearest_image_Å": 17.7}, "run_times": ["r²SCAN relaxation in VASP, with core levels and a triplet's single point, 2 runs (216 atoms): 994 to 2,581 s each on 16 vCPUs (AMD EPYC).", "r²SCAN relaxation of the perfect cell in VASP, with core levels (216 atoms): 286 s on 16 vCPUs (Intel Xeon).", "r²SCAN single point in VASP, and its Bader charges in critic2, 3 runs (216 atoms): 283 to 446 s each on 16 vCPUs (AMD EPYC, Intel Xeon).", "r²SCAN single points without a core hole and with each, in VASP, from a semilocal warm-up, 5 runs (216 atoms): 760 to 2,713 s each on 16 vCPUs (AMD EPYC, Intel Xeon).", "HSE06 single point without a core hole, in VASP, from a semilocal warm-up, 5 runs (216 atoms): 1,783 to 2,700 s each on 16 vCPUs (AMD EPYC, Intel Xeon).", "HSE06 single point with a core hole, in VASP, from a semilocal warm-up, 6 runs (216 atoms): 1,462 to 2,904 s each on 16 vCPUs (AMD EPYC).", "PBEsol single points without a core hole and with each, in VASP, from a semilocal warm-up, 5 runs (216 atoms): 291 to 873 s each on 16 vCPUs (AMD EPYC, Intel Xeon).", "PBEsol single point without a core hole, in VASP, from a semilocal warm-up (216 atoms): 126 s on 16 vCPUs (Intel Xeon)."]}